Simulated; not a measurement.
{"formula": "Ba2RhSbO6", "space_group": "Fm-3m", "property": "Mössbauer parameters", "of": {"nucleus": "121Sb"}, "method": {"name": "r²SCAN", "program": "dft", "known_error": "In our tests its isomer shifts missed 16 measured ones by 0.5 mm/s on average, and its quadrupole couplings missed 83 measured ones of various elements, three of them Sb's, by 10% in the median."}, "notes": ["The parameters are for atoms at rest. Velocities are for the γ ray of 37.13 keV.", "The isomer shift is against InSb, from the density at the nucleus by a straight line that is fitted to the measured shifts of 16 sites. In our tests that line put InSb itself at +0.47 mm/s, and not at zero. How well it ranks similar crystals hasn't been tested.", "The values leave out spin–orbit coupling."], "caution": "The crystal's structure or ground state is in some doubt; see the notes after the results.", "values": {"sites": {"Sb": {"isomer_shift_mm_per_s": 8.52, "quadrupole_coupling_mm_per_s": 0}}}, "structure": {"cell": {"a": 8.129}, "sites": [["Ba", "8c", 0.25, 0.25, 0.25], ["Rh", "4a", 0, 0, 0], ["Sb", "4b", 0.5, 0.5, 0.5], ["O", "24e", 0.2558, 0, 0]], "relaxed_in": "r²SCAN", "starting_structure": "a calculated one from the Alexandria database"}, "ground_state": {"method": "r²SCAN", "program": "dft", "energy_above_hull_meV_per_atom": 31, "magnetic_order": "none"}, "notes_on_the_results": {"notes": ["By Löwdin's projections, Sb's valence shell holds 0.92 s and 1.78 p electrons. These counts move charge from anions to cations, so they compare only between sites with like neighbours, and to about 0.03 electron. In a few test crystals an s electron was worth about −19 mm/s of shift, and a p electron +1.", "The remaining notes are on the crystal's structure and ground state.", "The ground state's bands, in r²SCAN, touch or overlap only slightly, and that functional can close a real gap.", "Spin–orbit coupling takes the ground state's density of states at the Fermi level from 0.19 to 0.02 per eV per atom."]}, "run_times": {"this_property": ["r²SCAN single point with electric field gradients, 2 runs (10 atoms): 12 s (11×11×11 k-mesh) and 18 s (14×14×14 k-mesh) on 4 vCPUs (AMD EPYC).", "r²SCAN single point (10 atoms, 9×9×9 k-mesh): 10 s on 4 vCPUs (AMD EPYC).", "Together these used 2.7 vCPU-minutes."]}}